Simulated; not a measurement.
{"formula": "Sr2CuTaO6", "space_group": "C2/m", "property": "orbital make-up of the electronic states", "method": {"name": "r²SCAN, with Löwdin's projections of the states", "program": "our DFT code", "known_error": "In our tests on 61 crystals, our DFT code and VASP agreed within 0.05 eV on a centre and 1 point on a share nine times in ten, but another choice of orbitals often changes a share by 10 to 60% of itself, and typically moves a centre by 0.1 eV, or by 0.3 for an early metal's d and 0.7 for a metal's p."}, "notes": ["Our DFT code projects the states on free atoms' orbitals, made orthogonal by Löwdin's method, and our own script averages over energy, so counts and shares are approximate.", "A shell's centre is the mean energy of the middle 80% of its filled states, over all its element's atoms, and its marks are the means around their 10% and 90% points. Its count includes its share of the bonds, so a formally empty shell has one too.", "What a shell has below the lowest energy that is counted, as in the 2s bands of N, O and F, is left out, so its count can be short.", "Energies are from the valence-band top, and states are counted down to −12 eV. A shell may have gaps between its marks, so its centre is a mean and needn't be a level. Weight in a distant band can pull a mark far out, and the centre too.", "The shares of the highest filled and the lowest empty state are means over any states that are degenerate with them. Those within 0.3 eV can differ, since a flatter band nearby can outweigh that state.", "The rest of the states lies in shells that aren't named, such as most elements' outer s, or in no orbital, as between the atoms. Most metals' empty p shells aren't projected on, so their neighbours' counts and shares take in part of that weight.", "The empty d shell of Sr is projected on for the shares, and not for the counts.", "The d shell of Sr is wide enough to take in part of the neighbours' states, so its weight in the filled states can be too high.", "These states are calculated without spin–orbit coupling, which would split Ta 5d.", "The remaining notes are on the crystal's structure and ground state.", "In our tests on oxides and fluorides of Cu or Ag that is beyond divalent, the gap in r²SCAN was typically 45 to 65% narrower than HSE06's, which may itself be too wide."], "values": {"filled_shells": {"Cu 3d": {"electrons_per_atom": 9.0, "centre_eV": -2.93, "lower_mark_eV": -5.2, "upper_mark_eV": -0.8}, "Ta 5d": {"electrons_per_atom": 2.4, "centre_eV": -3.66, "lower_mark_eV": -5.5, "upper_mark_eV": -2.1}, "O 2p": {"electrons_per_atom": 5.1, "centre_eV": -2.27, "lower_mark_eV": -4.9, "upper_mark_eV": -0.5}}, "shares_within_0.3_eV_of_the_valence_band_top_percent": {"O 2p": 79, "Cu 3d": 17, "Sr 4d": 1, "the rest": 3}, "shares_within_0.3_eV_of_the_conduction_band_bottom_percent": {"O 2p": 46, "Cu 3d": 39, "Ta 5d": 5, "Sr 4d": 1, "the rest": 9}, "shares_of_the_highest_filled_state_percent": {"O 2p": 76, "Cu 3d": 21, "the rest": 3}, "shares_of_the_lowest_empty_state_percent": {"O 2p": 44, "Cu 3d": 39, "Ta 5d": 8, "Sr 4d": 1, "the rest": 9}}, "structure": {"cell": {"a": 10.465, "b": 5.33, "c": 5.331, "beta": 120.96}, "sites": [["Sr", "4i", 0.2502, 0, 0.7323], ["Cu", "2a", 0, 0, 0], ["Ta", "2d", 0, 0.5, 0.5], ["O", "4i", 0.2856, 0, 0.2241], ["O", "8j", 0.0386, 0.2404, 0.2777]], "relaxed_in": "r²SCAN", "starting_structure": "a calculated one from the Alexandria database"}, "ground_state": {"method": "r²SCAN", "program": "our DFT code", "energy_above_hull_meV_per_atom": 63, "magnetic_order": "none"}, "run_times": {"this_property": ["Our DFT code, r²SCAN single point with density of states, 2 runs (10 atoms, 7×7×7 k-mesh, 2,028-point k-mesh for the density of states): 25 to 27 s each on 16 vCPUs (AMD EPYC).", "Of these, the runs added for the analysis of the shells (methods run: r²SCAN) used 6.7 vCPU-minutes.", "Of these, the runs added for the analysis of the band edges (methods run: r²SCAN) used 7.2 vCPU-minutes.", "A calculation may also rest on runs that weren't added for it."]}}